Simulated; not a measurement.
{"formula": "MnSe5", "space_group": "P2/m", "property": "Bader charges", "method": {"name": "r²SCAN+rVV10, with Bader's analysis of the density", "program": "our DFT code", "known_error": "In our tests on over 100 crystals, our DFT code's and VASP's mean charges of an element differed by 0.01 e in the median, and by about 0.3 e at most, in perchlorates, where our DFT code's match a calculation with all the electrons."}, "notes": ["Sites are numbered by element in the order of the structure's list, and are given only where an element's atoms differ by 0.05 e or more.", "A Bader charge is not an oxidation state: in a salt it's usually smaller, and in an alloy it also counts how the atoms share the space.", "Our own script averages the atoms' charges, and gives any maximum of the density on a bond between two like atoms of a non-metal or metalloid to those atoms.", "The remaining notes are on the crystal's structure and ground state.", "Without a U, the gap in r²SCAN+rVV10 of a compound with moments on an open d shell can be several times too narrow.", "r²SCAN+rVV10 can choose the wrong magnetic order, or give one to a crystal that really has none."], "values": {"mean_charges_e": {"Mn": 1.14, "Se": -0.23}, "charges_of_unlike_sites_e": {"Se1": 0.39, "Se2": -0.32, "Se3": -0.45}, "mean_basin_volumes_Å3": {"Mn": 10.3, "Se": 25.1}}, "structure": {"cell": {"a": 6.347, "b": 3.623, "c": 5.902, "beta": 91}, "sites": [["Mn", "1a", 0, 0, 0], ["Se", "1e", 0.5, 0.5, 0], ["Se", "2m", 0.3161, 0, 0.252], ["Se", "2n", 0.1472, 0.5, 0.7596]], "relaxed_in": "r²SCAN+rVV10", "starting_structure": "a calculated one from the Alexandria database"}, "ground_state": {"method": "r²SCAN+rVV10", "program": "our DFT code", "energy_above_hull_meV_per_atom": 102, "magnetic_order": "antiferromagnetic"}, "run_times": {"this_property": ["Our DFT code, r²SCAN+rVV10 single point with Bader charges (12 atoms, 150 k-points, spin-polarised): 46 s on 16 vCPUs (Intel Xeon)."]}}